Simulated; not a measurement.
{"formula": "LaAg3P2S8", "space_group": "C2/c", "property": "point defect", "of": {"defect": "Mg on La's site"}, "method": {"name": "HSE06 supercell at one k-point, with the atoms held where r²SCAN left them after a search in PBEsol, and corrected for its size", "program": "VASP 6.6.1, with our DFT code for the band gap and the permittivities, and pydefect 0.10.1 for the correction"}, "notes": ["Charges from +1 to −1 were calculated, in a supercell of 56 atoms whose images lie 9.5 Å apart. There, at one mean-value k-point, away from Γ, VASP relaxed eight defect structures with PBEsol, and then, with r²SCAN, the best at each charge that the defect held. A relaxation stops, often at its first step in the second functional, once it is predicted to gain under 4 meV more in the first or 8 meV in the second, and that gain is counted. One that runs out of steps may have up to 50 meV left. The size correction (after Kumagai and Oba) uses a static permittivity of 7.1 to 12.4 by axis.", "Only the nearest neighbours are listed, so longer bonds may be left out.", "The remaining notes are on the crystal's structure and ground state.", "r²SCAN puts Cu's and Ag's filled d levels too high, so such a compound's gap is typically 0.6 to 1.1 eV too narrow, and can close."], "caution": "Some of these results are doubtful; see the notes after them.", "values": {"host_band_gap_eV": 3.04, "stable_charges": [0, -1], "transition_levels": [{"charges": "0/-1", "above_valence_band_eV": 0.5, "below_conduction_band_eV": 2.54}]}, "structure": {"cell": {"a": 16.995, "b": 9.477, "c": 9.63, "beta": 123.26}, "sites": [["Ag", "4e", 0, 0.0688, 0.25], ["Ag", "8f", 0.1488, 0.1105, 0.7663], ["La", "4e", 0, 0.4631, 0.25], ["P", "8f", 0.1003, 0.2504, 0.0679], ["S", "8f", 0.0402, 0.3131, 0.5756], ["S", "8f", 0.1256, 0.0516, 0.0173], ["S", "8f", 0.1391, 0.2494, 0.3094], ["S", "8f", 0.172, 0.3988, 0.0269]], "relaxed_in": "r²SCAN", "starting_structure": "a guess, made by putting other elements into another crystal's structure, and relaxing or resizing it with learned potentials"}, "ground_state": {"method": "r²SCAN", "program": "our DFT code", "energy_above_hull_meV_per_atom": 12, "magnetic_order": "none"}, "notes_on_the_results": {"notes": ["VASP then ran HSE06 on four of the defect's structures and on the perfect cell, with the atoms held. Those are the states that were stable in r²SCAN or might become so, and the hybrid hasn't tested any other charge. The valence-band top is the perfect cell's highest level, moved by r²SCAN's step from its k-point to the true top, and the gap of 3.0 eV is HSE06's by our DFT code.", "As the Fermi level rises through the gap, the defect's charge goes from 0 to −1. (0/−1) lies 0.50 eV above the valence-band top and 2.54 eV below the conduction-band bottom. No positive state was found to be stable in the gap (though the crossing (+1/0) lies only 0.04 eV inside the valence band).", "Counting from the valence-band top, the study from r²SCAN's energies, in the same gap, has (0/−1) at 0.74 eV.", "At a charge of −1, it has 6 S at 2.65 to 2.87 Å, where La had 8 S at 2.92 to 3.16 Å (of which 2 S are now 3.41 to 3.51 Å away). At a charge of 0, with one unpaired electron and 56% of the atoms' spin on one Ag and two S, it has 6 S at 2.63 to 2.85 Å, where La had 8 S at 2.92 to 3.16 Å (of which 2 S are now 3.53 to 3.57 Å away), and lies 0.4 Å off the site.", "Much of the conduction-band bottom lies on La, whose 4f levels r²SCAN misplaces, so the defect's levels are less sure than usual.", "HSE06 often makes so wide a gap too narrow, by a few tenths of an eV or, in the widest, by over 2 eV, so levels may lie further from one edge or both than is given, and one just inside the true gap may be missed."], "on_the_method": {"known_error": "Only two deep acceptors' levels were checked, which were 0.06 and 0.13 eV deeper than measured."}}, "run_times": {"this_property": ["Our DFT code, r²SCAN single point (28 atoms, 16 k-points): 10 s on 4 vCPUs (AMD EPYC).", "Our DFT code, HSE06 single point with band energies (28 atoms, 16 k-points, bands at 4 k-points): 3.6 min on 32 vCPUs (Intel Xeon).", "Our DFT code, r²SCAN single point with band energies (28 atoms, 3×3×3 k-mesh, bands at 4 k-points): 15 s on 16 vCPUs (Intel Xeon).", "Our DFT code, r²SCAN DFPT Γ-point phonons, permittivity and Born charges with their ground state (28 atoms, 3×3×3 k-mesh, further k-points of its own for the field's response): 4.0 min on 16 vCPUs (Intel Xeon).", "pydefect, finite-size charge corrections, 19 runs: 2 to 4 s each on 4 vCPUs, summing to 55 s.", "Its runs, timed or not, include those on the perfect crystal, and the semilocal search for the defect's structures."]}}